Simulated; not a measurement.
{"series": "Core levels after adsorption of the hydrides of Si, P, S and Cl on bare amorphous InGaZnO₄", "what_changes": "the element", "about": "These values are gathered from the members' own records, and the series may have further members that aren't given here. A pair of members is compared in the methods that have both. The methods disagree on it if two put it in opposite orders, each by more than any stated margin, and it's otherwise too close to tell if one is within that margin. Signs are counted likewise. A percentage is null where the mean size is within the margin. Agreement between methods doesn't show that they're right.", "quantities": [{"quantity": "shift of the named atom's line from the free molecule's, in eV", "methods_and_checks": ["Plane-wave PAW DFT in VASP 6.6.1, as the difference of total energies with and without a core hole, corrected on a surface for the hole's periodic images. Each functional takes the same structure, which r²SCAN+rVV10 in our DFT code relaxed, mostly from a learned potential's proposal. Each element's binding energies are tied to one measured line, so the functionals' agreement on their size shows little, and it's their changes between members that test them. The runs have a frozen core, and on our test molecules r²SCAN's 2p shifts of Al, Si, P and S were on average 6 to 7% larger than all-electron PySCF's, by up to 0.6 eV, and some metals' were off by as large a share or more. A small shift whose initial- and final-state parts nearly cancel can be off by a larger one. A member with unlike atoms of an element gives the sort that its note names. Unless the quantity names an element, that atom can be of another element from one member to the next, as the one that binds comes first. Outside metals each face has its own zero, its vacuum level, so a change of binding energy between faces includes that of their potentials, and spectra wouldn't show it as it stands. Members can differ in their site and coverage, and their own records have the known errors."], "members": [{"member": "PH3", "note": "2p3/2 of P in PH3, bonded to 3 H, and to Zn of the surface; counted from free PH3's P bonded to 3 H; its sort is unchecked against measurements", "r²SCAN": 0.91, "HSE06": 1.01, "PBEsol": 0.74}, {"member": "H2S", "note": "2p3/2 of S in H2S, bonded to 2 H, and to Zn of the surface; counted from free H2S's S bonded to 2 H; its sort is unchecked against measurements", "r²SCAN": -0.09, "HSE06": 0.01, "PBEsol": -0.23}], "agreement": {"margin": 0.1, "all methods": {"on_each_member's_sign": {"agree": 1, "disagree": 0, "too_close_to_tell": 1}, "on_each_pair's_order": {"agree": 1, "disagree": 0}}, "HSE06 against r²SCAN": {"on_each_member's_sign": {"agree": 1, "disagree": 0, "too_close_to_tell": 1}, "on_each_pair's_order": {"agree": 1, "disagree": 0}, "mean_difference": 0.1, "mean_absolute_difference_as_percent_of_the_mean_size": 20.0, "mean_absolute_difference_in_changes_between_members_as_percent_of_their_mean_size": 0.0}, "PBEsol against r²SCAN": {"on_each_member's_sign": {"agree": 1, "disagree": 0, "too_close_to_tell": 1}, "on_each_pair's_order": {"agree": 1, "disagree": 0}, "mean_difference": -0.155, "mean_absolute_difference_as_percent_of_the_mean_size": 31.0, "mean_absolute_difference_in_changes_between_members_as_percent_of_their_mean_size": 3.0}}}, {"quantity": "shift from the substrate's own line, of a surface atom that the species has changed, in eV", "methods_and_checks": ["Plane-wave PAW DFT in VASP 6.6.1, as the difference of total energies with and without a core hole, corrected on a surface for the hole's periodic images. Each functional takes the same structure, which r²SCAN+rVV10 in our DFT code relaxed, mostly from a learned potential's proposal. Each element's binding energies are tied to one measured line, so the functionals' agreement on their size shows little, and it's their changes between members that test them. The runs have a frozen core, and on our test molecules r²SCAN's 2p shifts of Al, Si, P and S were on average 6 to 7% larger than all-electron PySCF's, by up to 0.6 eV, and some metals' were off by as large a share or more. A small shift whose initial- and final-state parts nearly cancel can be off by a larger one. A member with unlike atoms of an element gives the sort that its note names. Unless the quantity names an element, that atom can be of another element from one member to the next, as the one that binds comes first. Outside metals each face has its own zero, its vacuum level, so a change of binding energy between faces includes that of their potentials, and spectra wouldn't show it as it stands. Members can differ in their site and coverage, and their own records have the known errors."], "members": [{"member": "PH3", "note": "2p3/2 of surface Zn bonded to 3 O, and to P of the species; its sort is unchecked against measurements", "r²SCAN": 0.56, "HSE06": 0.54, "PBEsol": 0.6}, {"member": "H2S", "note": "2p3/2 of surface Zn bonded to 3 O, and to S of the species; its sort is unchecked against measurements", "r²SCAN": 0.5, "HSE06": 0.5, "PBEsol": 0.52}], "agreement": {"margin": 0.1, "all methods": {"on_each_member's_sign": {"agree": 2, "disagree": 0}, "on_each_pair's_order": {"agree": 0, "disagree": 0, "too_close_to_tell": 1}}, "HSE06 against r²SCAN": {"on_each_member's_sign": {"agree": 2, "disagree": 0}, "on_each_pair's_order": {"agree": 0, "disagree": 0, "too_close_to_tell": 1}, "mean_difference": -0.01, "mean_absolute_difference_as_percent_of_the_mean_size": 1.9, "mean_absolute_difference_in_changes_between_members_as_percent_of_their_mean_size": null}, "PBEsol against r²SCAN": {"on_each_member's_sign": {"agree": 2, "disagree": 0}, "on_each_pair's_order": {"agree": 0, "disagree": 0, "too_close_to_tell": 1}, "mean_difference": 0.03, "mean_absolute_difference_as_percent_of_the_mean_size": 5.7, "mean_absolute_difference_in_changes_between_members_as_percent_of_their_mean_size": null}}}]}